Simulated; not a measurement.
{"series": "Permittivity and gap: rutile TiO₂ with n times 1 Gd for Ti and 1 F for O, in the lowest arrangement found, stress-free", "what_changes": "the share", "about": "These values are gathered from the members' own records, and the series may have further members that aren't given here. A pair of members is compared in the methods that have both. The methods disagree on it if two put it in opposite orders, each by more than any stated margin, and it's otherwise too close to tell if one is within that margin. Signs are counted likewise. A percentage is null where the mean size is within the margin. Agreement between methods doesn't show that they're right.", "quantities": [{"quantity": "1000 over the mean static permittivity", "methods_and_checks": [{"for": ["n = 0"], "about": "DFT in VASP at 0 K, in small ordered cells, from structures that the learned potential PET-MAD proposed. Each functional has its own relaxations. A ferroelectric cell's permittivity is that of one frozen domain. So a dopant or strain that makes it more polar can lower it here, and yet raise it at room temperature, by bringing the Curie point nearer. No such permittivity has a check against measurements. Of the checks against measurements that bear on such cells, r²SCAN+rVV10 passed 1 and missed 2, as the members' records say. Undoped rutile TiO₂ is much too soft here. Its permittivity in r²SCAN+rVV10 is about 270 along a and 440 along c, against a measured 90 and 167 at room temperature, and 115 and 251 at 4 K (Samara and Peercy). So it probably turns polar too readily with strain or dopants. In PBEsol even the stress-free crystal distorts, by its vibration at (½, ½, ¼), which the real one doesn't."}, {"for": ["n = 1 in 16 formula units, Ti₁₅GdO₃₁F", "n = 1 in 8 formula units, Ti₇GdO₁₅F"], "about": "DFT in VASP at 0 K, in small ordered cells, from structures that the learned potential PET-MAD proposed. Each functional has its own relaxations. A ferroelectric cell's permittivity is that of one frozen domain. So a dopant or strain that makes it more polar can lower it here, and yet raise it at room temperature, by bringing the Curie point nearer. No such permittivity has a check against measurements. Of the checks against measurements that bear on such cells, r²SCAN+rVV10 passed 1 and missed 3, as the members' records say. It missed the check of changes with doping and alloying. A doped cell is one arrangement in one shape of cell, either of which can decide the sign of a change. Undoped rutile TiO₂ is much too soft here. Its permittivity in r²SCAN+rVV10 is about 270 along a and 440 along c, against a measured 90 and 167 at room temperature, and 115 and 251 at 4 K (Samara and Peercy). So it probably turns polar too readily with strain or dopants. In PBEsol even the stress-free crystal distorts, by its vibration at (½, ½, ¼), which the real one doesn't."}], "members": [{"member": "n = 0", "note": "Its own record lists a doubt.", "r²SCAN+rVV10": 3.1, "PBEsol": 2.1, "LDA": 4.1}, {"member": "n = 1 in 16 formula units, Ti₁₅GdO₃₁F", "note": "By formal charges, its ions' shifts give a polarisation in µC/cm² of 8.6 in r²SCAN+rVV10, 9.5 in PBEsol and 7.7 in the LDA. Its own record lists a doubt.", "r²SCAN+rVV10": 6.8, "PBEsol": 5.5, "LDA": 6.8}, {"member": "n = 1 in 8 formula units, Ti₇GdO₁₅F", "note": "By formal charges, its ions' shifts give a polarisation in µC/cm² of 4.1 in r²SCAN+rVV10, 5.8 in PBEsol and 7.6 in the LDA. The rutile cell ends in another form in the LDA than in r²SCAN+rVV10 and PBEsol, so their values are for different structures, in which some distances differ by about 1.8 Å or more, even at one volume. Its own record lists a doubt.", "r²SCAN+rVV10": 15.9, "PBEsol": 23.7, "LDA": 14.1}], "agreement": {"margin": 0.4, "all methods": {"on_each_member's_sign": {"agree": 3, "disagree": 0}, "on_each_pair's_order": {"agree": 3, "disagree": 0}}, "PBEsol against r²SCAN+rVV10": {"on_each_member's_sign": {"agree": 3, "disagree": 0}, "on_each_pair's_order": {"agree": 3, "disagree": 0}, "mean_difference": 1.83, "mean_absolute_difference_as_percent_of_the_mean_size": 39.1, "mean_absolute_difference_in_changes_between_members_as_percent_of_their_mean_size": 71.1}, "LDA against r²SCAN+rVV10": {"on_each_member's_sign": {"agree": 3, "disagree": 0}, "on_each_pair's_order": {"agree": 3, "disagree": 0}, "mean_difference": -0.267, "mean_absolute_difference_as_percent_of_the_mean_size": 10.9, "mean_absolute_difference_in_changes_between_members_as_percent_of_their_mean_size": 21.9}}}, {"quantity": "the permittivity between fields of ±1 MV/cm along the most polarisable axis", "methods_and_checks": [{"for": ["n = 0"], "about": "DFT in VASP at 0 K, in small ordered cells, from structures that the learned potential PET-MAD proposed. Each functional has its own relaxations. Of the checks against measurements that bear on such cells, r²SCAN+rVV10 passed none and missed 1, as the members' records say."}, {"for": ["n = 1 in 16 formula units, Ti₁₅GdO₃₁F", "n = 1 in 8 formula units, Ti₇GdO₁₅F"], "about": "DFT in VASP at 0 K, in small ordered cells, from structures that the learned potential PET-MAD proposed. Each functional has its own relaxations. Of the checks against measurements that bear on such cells, r²SCAN+rVV10 passed none and missed 1, as the members' records say. A doped cell is one arrangement in one shape of cell, either of which can decide the sign of a change."}], "members": [{"member": "n = 0", "note": "Its own record lists a doubt.", "r²SCAN+rVV10": 304.0, "PBEsol": 415.0, "LDA": 272.0}, {"member": "n = 1 in 16 formula units, Ti₁₅GdO₃₁F", "note": "Its own record lists a doubt.", "r²SCAN+rVV10": 205.0, "PBEsol": 252.0, "LDA": 218.0}, {"member": "n = 1 in 8 formula units, Ti₇GdO₁₅F", "note": "The rutile cell ends in another form in the LDA than in r²SCAN+rVV10 and PBEsol, so their values are for different structures, in which some distances differ by about 1.8 Å or more, even at one volume. Its own record lists a doubt.", "r²SCAN+rVV10": 65.4, "PBEsol": 51.7, "LDA": 73.5}], "agreement": {"margin": 8.2, "all methods": {"on_each_member's_sign": {"agree": 3, "disagree": 0}, "on_each_pair's_order": {"agree": 3, "disagree": 0}}, "PBEsol against r²SCAN+rVV10": {"on_each_member's_sign": {"agree": 3, "disagree": 0}, "on_each_pair's_order": {"agree": 3, "disagree": 0}, "mean_difference": 48.1, "mean_absolute_difference_as_percent_of_the_mean_size": 29.9, "mean_absolute_difference_in_changes_between_members_as_percent_of_their_mean_size": 52.3}, "LDA against r²SCAN+rVV10": {"on_each_member's_sign": {"agree": 3, "disagree": 0}, "on_each_pair's_order": {"agree": 3, "disagree": 0}, "mean_difference": -3.63, "mean_absolute_difference_as_percent_of_the_mean_size": 9.2, "mean_absolute_difference_in_changes_between_members_as_percent_of_their_mean_size": 18.9}}}, {"quantity": "the gap, in eV", "methods_and_checks": [{"for": ["n = 0"], "about": "DFT in VASP at 0 K, in small ordered cells, from structures that the learned potential PET-MAD proposed. Each functional has its own relaxations, but for the hybrids and any G₀W₀, which are on the r²SCAN+rVV10 structures. Of the checks against measurements that bear on such cells, HSE06 passed 1 and missed none, as the members' records say."}, {"for": ["n = 1 in 16 formula units, Ti₁₅GdO₃₁F", "n = 1 in 8 formula units, Ti₇GdO₁₅F"], "about": "DFT in VASP at 0 K, in small ordered cells, from structures that the learned potential PET-MAD proposed. Each functional has its own relaxations, but for the hybrids and any G₀W₀, which are on the r²SCAN+rVV10 structures. Of the checks against measurements that bear on such cells, HSE06 passed 1 and missed none, as the members' records say. A doped cell is one arrangement in one shape of cell, either of which can decide the sign of a change."}], "members": [{"member": "n = 0", "note": "Its own record lists a doubt.", "r²SCAN+rVV10": 2.21, "PBEsol": 1.87, "LDA": 1.84, "HSE06": 3.4, "dielectric-dependent hybrid": 3.0, "G₀W₀": 3.56}, {"member": "n = 1 in 16 formula units, Ti₁₅GdO₃₁F", "note": "Its own record lists a doubt.", "r²SCAN+rVV10": 2.31, "PBEsol": 1.96, "LDA": 1.89, "HSE06": 3.49, "dielectric-dependent hybrid": 3.22}, {"member": "n = 1 in 8 formula units, Ti₇GdO₁₅F", "note": "The rutile cell ends in another form in the LDA than in r²SCAN+rVV10 and PBEsol, so their values are for different structures, in which some distances differ by about 1.8 Å or more, even at one volume. Its own record lists a doubt.", "r²SCAN+rVV10": 2.6, "PBEsol": 2.54, "LDA": 2.08, "HSE06": 3.81, "dielectric-dependent hybrid": 3.69}], "agreement": {"margin": 0.02, "all methods": {"on_each_member's_sign": {"agree": 3, "disagree": 0}, "on_each_pair's_order": {"agree": 3, "disagree": 0}}, "PBEsol against r²SCAN+rVV10": {"on_each_member's_sign": {"agree": 3, "disagree": 0}, "on_each_pair's_order": {"agree": 3, "disagree": 0}, "mean_difference": -0.25, "mean_absolute_difference_as_percent_of_the_mean_size": 10.5, "mean_absolute_difference_in_changes_between_members_as_percent_of_their_mean_size": 74.4}, "LDA against r²SCAN+rVV10": {"on_each_member's_sign": {"agree": 3, "disagree": 0}, "on_each_pair's_order": {"agree": 3, "disagree": 0}, "mean_difference": -0.437, "mean_absolute_difference_as_percent_of_the_mean_size": 18.4, "mean_absolute_difference_in_changes_between_members_as_percent_of_their_mean_size": 38.5}, "HSE06 against r²SCAN+rVV10": {"on_each_member's_sign": {"agree": 3, "disagree": 0}, "on_each_pair's_order": {"agree": 3, "disagree": 0}, "mean_difference": 1.19, "mean_absolute_difference_as_percent_of_the_mean_size": 50.3, "mean_absolute_difference_in_changes_between_members_as_percent_of_their_mean_size": 7.7}, "dielectric-dependent hybrid against r²SCAN+rVV10": {"on_each_member's_sign": {"agree": 3, "disagree": 0}, "on_each_pair's_order": {"agree": 3, "disagree": 0}, "mean_difference": 0.93, "mean_absolute_difference_as_percent_of_the_mean_size": 39.2, "mean_absolute_difference_in_changes_between_members_as_percent_of_their_mean_size": 76.9}}}]}